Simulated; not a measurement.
{"formula": "Fe2NiP", "space_group": "I-4", "property": "orbital make-up of the electronic states", "method": {"name": "r²SCAN, with Löwdin's projections of the states", "program": "our DFT code", "known_error": "In our tests on 61 crystals, our DFT code and VASP agreed within 0.05 eV on a centre and 1 point on a share nine times in ten, but another choice of orbitals often changes a share by 10 to 60% of itself, and typically moves a centre by 0.1 eV, or by 0.3 for an early metal's d and 0.7 for a metal's p."}, "notes": ["Our DFT code projects the states on free atoms' orbitals, made orthogonal by Löwdin's method, and our own script averages over energy, so counts and shares are approximate.", "A shell's centre is the mean energy of the middle 80% of its filled states, over all its element's atoms, and its marks are the means around their 10% and 90% points. Its count includes its share of the bonds, so a formally empty shell has one too.", "Energies are from the Fermi level, and states are counted down to −12 eV, or −17 for P 3p. A shell may have gaps between its marks, so its centre is a mean and needn't be a level. Weight in a distant band can pull a mark far out, and the centre too.", "Densities of states are of both spins, and are converged to about 5%, except beside narrow peaks and in dips. Those at the Fermi level are averaged over about 0.1 eV, so beside a steep edge they take in its tail.", "The rest of the states lies in shells that aren't named, such as most elements' outer s, or in no orbital, as between the atoms. Most metals' empty p shells aren't projected on, so their neighbours' counts and shares take in part of that weight.", "The remaining notes are on the crystal's structure and ground state.", "r²SCAN puts the magnetic metals Cr, Fe and Co too low in energy beside many of their compounds, so one that has been made can seem unstable, most of all where that element is among its competing phases.", "r²SCAN can give a metal moments that are too large, or that the real one lacks, and can choose the wrong order."], "structure": {"cell": {"a": 8.988, "c": 4.404}, "sites": [["Fe", "8g", 0.0304, 0.1411, 0.2336], ["Fe", "8g", 0.0759, 0.6093, 0.0271], ["Ni", "8g", 0.1718, 0.7206, 0.5092], ["P", "8g", 0.0471, 0.2087, 0.7335]], "relaxed_in": "r²SCAN", "starting_structure": "a calculated one from the Materials Project"}, "values": {"filled_shells": {"Fe 3d": {"electrons_per_atom": 6.8, "centre_eV": -2.7, "lower_mark_eV": -5.1, "upper_mark_eV": -0.7}, "Ni 3d": {"electrons_per_atom": 8.8, "centre_eV": -2.41, "lower_mark_eV": -4.5, "upper_mark_eV": -0.9}, "P 3p": {"electrons_per_atom": 3.9, "centre_eV": -5.91, "lower_mark_eV": -7.8, "upper_mark_eV": -2.3}}, "states_at_the_fermi_level_per_eV_per_atom": 0.57, "mean_states_per_eV_per_atom_in_ranges_from_the_fermi_level": {"−1.5 to 0 eV": 0.97, "−0.3 to 0 eV": 0.6, "0 to 0.3 eV": 0.57, "0 to 1.5 eV": 0.63}, "shares_at_the_fermi_level_percent": {"Fe 3d": 63, "Ni 3d": 21, "P 3p": 8, "the rest": 8}, "states_at_the_fermi_level_per_eV_per_atom_of_its_element": {"Fe 3d": 0.71, "Ni 3d": 0.49, "P 3p": 0.17}}, "ground_state": {"method": "r²SCAN", "program": "our DFT code", "energy_above_hull_meV_per_atom": 19, "magnetic_order": "ferromagnetic"}, "notes_on_the_results": {"notes": ["Within 1.5 eV of the Fermi level the density of states, per eV and atom and averaged over about 0.1 eV, is highest (1.70) at the lower end of that range. Within 1.5 eV of the Fermi level it is lowest (0.38) at +0.35 eV."]}, "run_times": {"this_property": ["Our DFT code, r²SCAN single point with density of states (16 atoms, 9×9×9 k-mesh, 17×17×17 k-mesh for the density of states, spin-polarised): 6.8 min on 16 vCPUs (AMD EPYC)."]}}